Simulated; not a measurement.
{"formula": "KTl3Sb2Se6", "space_group": "C2/m", "property": "Mössbauer parameters", "of": {"nucleus": "121Sb"}, "method": {"name": "r²SCAN+rVV10", "program": "dft", "known_error": "In our tests its isomer shifts missed 16 measured ones by 0.5 mm/s on average, and its quadrupole couplings missed 83 measured ones of various elements, three of them Sb's, by 10% in the median."}, "notes": ["The parameters are for atoms at rest. Velocities are for the γ ray of 37.13 keV. The coupling is eQVzz, for the ground level's tabulated quadrupole moment Q of −543 mb (Stone, IAEA, INDC(NDS)-0833, 2021).", "The isomer shift is against InSb, from the density at the nucleus by a straight line that is fitted to the measured shifts of 16 sites. In our tests that line put InSb itself at +0.47 mm/s, and not at zero. How well it ranks similar crystals hasn't been tested.", "Spin–orbit coupling is left out, which can move the gradients at and beside Tl and Sb. In our tests it moved some heavy elements' by next to nothing, and Bi's in Bi₂Se₃ by over half."], "caution": "The crystal's structure or ground state is in some doubt; see the notes after the results.", "values": {"sites": {"Sb": {"isomer_shift_mm_per_s": -6.21, "quadrupole_coupling_mm_per_s": 5.11, "Vzz_1e21_V_per_m2": -11.7, "asymmetry": 0.07, "Vzz_axis": "at 13° to its shortest bond (to Se)"}}}, "structure": {"cell": {"a": 18.312, "b": 4.188, "c": 8.97, "beta": 98.57}, "sites": [["K", "2a", 0, 0, 0], ["Tl", "2c", 0, 0, 0.5], ["Tl", "4i", 0.3427, 0, 0.1563], ["Sb", "4i", 0.3315, 0, 0.6555], ["Se", "4i", 0.1516, 0, 0.5763], ["Se", "4i", 0.177, 0, 0.1393], ["Se", "4i", 0.4763, 0, 0.718]], "relaxed_in": "r²SCAN+rVV10", "starting_structure": "a calculated one from the Alexandria database"}, "ground_state": {"method": "r²SCAN+rVV10", "program": "dft", "energy_above_hull_meV_per_atom": 24, "magnetic_order": "none"}, "notes_on_the_results": {"notes": ["By Löwdin's projections, Sb's valence shell holds 1.88 s and 2.48 p electrons, of which the p orbital along the axis of Vzz holds 0.87 electrons, and the two across it 0.80 each on average. These counts move charge from anions to cations, so they compare only between sites with like neighbours, and to about 0.03 electron. In our tests an imbalance of under 0.2 electron followed the gradient poorly. In a few test crystals an s electron was worth about −19 mm/s of shift, and a p electron +1.", "The remaining notes are on the crystal's structure and ground state.", "In r²SCAN+rVV10, a gap as narrow as this crystal's is often half the real one, or less."]}, "run_times": {"this_property": ["r²SCAN+rVV10 single point with electric field gradients (12 atoms, 120 k-points): 13 s on 16 vCPUs (Intel Xeon).", "r²SCAN+rVV10 single point (12 atoms, 120 k-points): 21 s on 16 vCPUs (Intel Xeon).", "Together these used 9.1 vCPU-minutes."]}}